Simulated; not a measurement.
{"formula": "V5W3O20", "space_group": "P1", "property": "a calculation that gave no result", "of": {"calculation": "a slab", "settings": {"faces": 3, "most_electrons": 3000, "hybrid_electrons": 1200, "states": true, "thickness": 12, "hybrid": true}, "face": "(1 0 -1)"}, "method": {"name": "a slab, for the crystal as relaxed in r²SCAN+U (U = 1 eV on V and 3 eV on W)", "program": "dft"}, "notes": ["The remaining notes are on the crystal's structure and ground state.", "r²SCAN+U can choose the wrong magnetic order, or give one to a crystal that really has none.", "A U can give moments to a compound with one d electron that really has none, as it does the metal SrVO₃, and VO₂, whose ions really pair."], "caution": "Some of these results are doubtful; see the notes after them.", "structure": {"cell": {"a": 3.942, "b": 7.429, "c": 12.673, "alpha": 73.14, "beta": 89.31, "gamma": 89.91}, "sites": [["V", "1a", 0, 0, 0], ["V", "1a", 0.0118, 0.5112, 0.9829], ["V", "1a", 0.0206, 0.0081, 0.4862], ["V", "1a", 0.8245, 0.3417, 0.8028], ["V", "1a", 0.8318, 0.8564, 0.2914], ["W", "1a", 0.8414, 0.8564, 0.7863], ["W", "1a", 0.8494, 0.3599, 0.2839], ["W", "1a", 0.9937, 0.5047, 0.5007], ["O", "1a", 0.3986, 0.8546, 0.7892], ["O", "1a", 0.4048, 0.3576, 0.2916], ["O", "1a", 0.4067, 0.0088, 0.9874], ["O", "1a", 0.4238, 0.3529, 0.7936], ["O", "1a", 0.4251, 0.857, 0.29], ["O", "1a", 0.4179, 0.507, 0.9887], ["O", "1a", 0.4264, 0.0067, 0.4909], ["O", "1a", 0.438, 0.5054, 0.4963], ["O", "1a", 0.9097, 0.0988, 0.8083], ["O", "1a", 0.9094, 0.2671, 0.9533], ["O", "1a", 0.915, 0.5886, 0.8207], ["O", "1a", 0.9122, 0.4328, 0.1404], ["O", "1a", 0.9168, 0.7842, 0.9524], ["O", "1a", 0.9157, 0.9225, 0.6413], ["O", "1a", 0.9227, 0.7666, 0.4573], ["O", "1a", 0.9228, 0.2787, 0.4628], ["O", "1a", 0.9239, 0.5837, 0.3253], ["O", "1a", 0.9273, 0.4377, 0.6468], ["O", "1a", 0.9268, 0.9329, 0.1365], ["O", "1a", 0.926, 0.0974, 0.3239]], "relaxed_in": "r²SCAN+U (U = 1 eV on V and 3 eV on W)", "starting_structure": "a calculated one from the Alexandria database"}, "ground_state": {"method": "r²SCAN+U", "program": "dft", "energy_above_hull_meV_per_atom": 26, "magnetic_order": "ferromagnetic", "kind_of_order_is_decided_in_this_method": false}, "notes_on_the_results": {"notes": ["Those differ slightly, which adds to the error of any difference between the runs, and can by itself fail a check.", "The slab of (1 0 -1) gave no values. A run needed more time or memory than it was given.", "The remaining notes are on the crystal's structure and ground state.", "The magnetic order is undecided, since the lowest states are too close to rank with confidence.", "The gap depends on the order: in r²SCAN+U and on the same k-points, another state, with opposed spins and no net moment, has a gap that is 0.13 eV wider."]}, "run_times": {"this_calculation": ["The learned potential PET-OMat, first guess at the structure, which DFT may not use (28 atoms): 12 s on 4 vCPUs (Intel Xeon).", "The learned potential PET-OMat, screening and relaxations of candidate slabs, 6 runs: from 1.8 min (at most 96 atoms, 1 face) to 7.9 min (at most 96 atoms, 11 faces) on 16 vCPUs (AMD EPYC), summing to 20 min.", "r²SCAN+U single point, 4 runs (spin-polarised, cell with vacuum): from 52 min (112 atoms, 16 k-points) to 2.3 h (84 atoms, 70 k-points) on 32 vCPUs, summing to 7.1 h.", "r²SCAN+U single point (84 atoms, 24 k-points, spin-polarised, cell with vacuum): 94 min on 16 vCPUs (AMD EPYC).", "r²SCAN+U single point, 19 runs (spin-polarised): from 64 s (56 atoms, 12 k-points, cell with vacuum) to 23 min (140 atoms, 12 k-points, cell with vacuum) on 16 vCPUs, summing to 2.0 h.", "r²SCAN+U single point, 2 runs (spin-polarised): 12 min (56 atoms, 336 k-points) and 19 min (140 atoms, 40 k-points, cell with vacuum) on 32 vCPUs (Intel Xeon).", "r²SCAN+U relaxation in a fixed cell, 6 runs (spin-polarised): from 2.7 min (28 atoms, 120 k-points, 9 steps) to 13 min (84 atoms, 30 k-points, cell with vacuum, 6 steps) on 16 vCPUs, summing to 36 min.", "r²SCAN+U relaxation in a fixed cell (84 atoms, 12 k-points, spin-polarised, cell with vacuum, 10 steps): 88 min on 16 vCPUs (AMD EPYC).", "r²SCAN+U single point with band energies, 4 runs (spin-polarised): from 23 s (28 atoms, 24 k-points, bands at 1 k-point) to 12 min (84 atoms, 70 k-points, bands at 26 k-points, cell with vacuum) on 16 vCPUs, summing to 21 min.", "HSE06 single point with band energies (28 atoms, 24 k-points, bands at 3 k-points, spin-polarised): 2.8 min on 16 vCPUs (AMD EPYC).", "HSE06 single point, unfinished (56 atoms, 12 k-points, spin-polarised, cell with vacuum): 20 h on 16 vCPUs (AMD EPYC).", "HSE06 single point (84 atoms, 6 k-points, spin-polarised, cell with vacuum): 3.0 h on 32 vCPUs (Intel Xeon).", "r²SCAN+U single point, out of memory (140 atoms, 40 k-points, spin-polarised, cell with vacuum): 15 s on 32 vCPUs (Intel Xeon).", "Together these used 762 vCPU-hours."]}}